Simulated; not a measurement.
{"material": "amorphous Mg₀.₆Ti₀.₄O₁.₄ on GaAs", "family": "amorphous insulators on silicon, germanium and other cubic channels", "design": {"channel": "GaAs", "host": "Mg", "guest": "Ti", "share": 0.4, "nitrogen": 0}, "what": "one periodic stack of amorphous Mg₀.₆Ti₀.₄O₁.₄ and GaAs(001), with two interfaces", "formula": "Ga48Mg36Ti24As40O96", "method": "A stack is periodic, with two abrupt interfaces on GaAs(001), and has no native oxide, interlayer, hydrogen or fixed charge. Both of the channel's faces end in Ga. The insulator has just enough extra anions to take the electrons of the faces' cut bonds. The insulator was melted and quenched between the faces by the learned potential PET-MAD, with every mass set to 25 u, under restraints that keep the channel whole, its back bonds free of anions, the anions apart and the film unpolarised. Then r²SCAN relaxed it for up to about eight steps at one k-point, with the channel's inner planes held, and lined up the two sides by the potentials at their atoms. The insulator's edges are medians over 6 cells of the glass alone, which PET-MAD quenched and r²SCAN relaxed. They are from PBE0 with 1/ε∞ of exact exchange, in one snapshot of PET-MAD's zero-point and 300 K vibrations. The channel's edges are HSE06's at r²SCAN's lattice, with the valence edge raised as spin–orbit coupling raises r²SCAN's. The code is our DFT code, but for the channel's lattice and spin–orbit shift and the glass's ε∞, which are VASP's.", "check_against_measurements": {"summary": "This method failed its check, against internal photoemission from one group on 12 channels and photoemission from seven groups on silicon. Between channels, a change in the insulator's conduction edge over the channel's valence edge was 0.68 eV off (root mean square), where 0.5 was allowed and predicting no change gives 0.70. A change of insulator was 0.69 eV off for electrons, against 0.64, and 0.87 for holes, against 0.92. Without silica, both were about twice as far off as predicting no change. Against internal photoemission, the conduction edges of insulators other than silica lay 0.5 eV too low on silicon, on average, and 0.5 eV too high on germanium. Barriers for holes were 0.7 eV too high on average, and Al₂O₃'s and HfO₂'s on silicon 0.9 to 2.3 eV too high. Nine of the alloy channels weren't compared, SiGe among them. The channel's gap, which the barrier for electrons subtracts, is unchecked, as are the density, the permittivity and the bonds.", "properties": {}}, "caveats": ["The potential feels no long-range field, and it sets where the ions near the interface end up, and so the interface's dipole. Melting eight pairs again in r²SCAN moved their mean barriers by up to 0.7 eV, and the standard errors leave that out.", "A stack has a gap if r²SCAN gives it over 0.3 eV at its one k-point. The others are averaged in, and the mean is unsound if they are the majority.", "By our own rule, a cell is partly crystallised if its cations' strongest Bragg peak is over half a perfect crystal's. Glassy ones have 0.15 to 0.4 of it, and some lie between.", "The hybrid's gaps of these glasses can miss those of real films by about 2 eV either way. Silica's is 9.9 eV against a measured 8.9 (Afanas'ev and Stesmans, 2000)."], "this_stack": {"electron_barrier_ev": 2.202, "hole_barrier_ev": 2.417, "r2scan_gap_at_one_k_point_ev": 1.801}, "mean_of_all_stacks": {"electron_barrier_ev": 1.76, "hole_barrier_ev": 2.858, "percent_with_a_gap": 100.0}, "partly_crystallised": false, "strongest_bragg_peak_of_the_cations": 0.213, "mean_atom_of_the_channel_faces": {"bonds_to_insulator_anions": 2.0, "bonds_to_insulator_cations": 0.375, "bonds_along_the_face": 0.0, "share_with_under_four_bonds": 0.0}, "largest_force_left_ev_angstrom": 0.089, "quench_ps": 14.1, "structure_from_learned_potential": {"lattice_angstrom": [[11.336, 0.0, 0.0], [0.0, 11.336, 0.0], [0.0, 0.0, 31.391]], "sites_fractional": [["Ga", 0.9617, 0.9603, 0.4462], ["Ga", 0.2399, 0.259, 0.463], ["Ga", 0.0146, 0.5351, 0.4456], ["Ga", 0.2443, 0.7367, 0.441], ["Ga", 0.5231, 0.0346, 0.4589], ["Ga", 0.7361, 0.2553, 0.4535], ["Ga", 0.5452, 0.5332, 0.4531], ["Ga", 0.7475, 0.7467, 0.4495], ["As", 0.1184, 0.3715, 0.4102], ["As", 0.3753, 0.1386, 0.4135], ["As", 0.1251, 0.8823, 0.4038], ["As", 0.3871, 0.6177, 0.4056], ["As", 0.6305, 0.3845, 0.4055], ["As", 0.8654, 0.1247, 0.4083], ["As", 0.6183, 0.8831, 0.4109], ["As", 0.8714, 0.6316, 0.4005], ["Ga", 0.9967, 0.2471, 0.3625], ["Ga", 0.2558, 0.012, 0.3629], ["Ga", 0.0029, 0.7549, 0.3588], ["Ga", 0.2509, 0.4939, 0.3626], ["Ga", 0.4987, 0.2538, 0.3631], ["Ga", 0.7456, 0.9992, 0.3618], ["Ga", 0.5003, 0.7532, 0.3617], ["Ga", 0.7517, 0.5008, 0.3586], ["As", 0.125, 0.125, 0.316], ["As", 0.375, 0.375, 0.316], ["As", 0.125, 0.625, 0.316], ["As", 0.375, 0.875, 0.316], ["As", 0.625, 0.125, 0.316], ["As", 0.875, 0.375, 0.316], ["As", 0.625, 0.625, 0.316], ["As", 0.875, 0.875, 0.316], ["Ga", 0.0, 0.0, 0.2709], ["Ga", 0.25, 0.25, 0.2709], ["Ga", 0.0, 0.5, 0.2709], ["Ga", 0.25, 0.75, 0.2709], ["Ga", 0.5, 0.0, 0.2709], ["Ga", 0.75, 0.25, 0.2709], ["Ga", 0.5, 0.5, 0.2709], ["Ga", 0.75, 0.75, 0.2709], ["As", 0.125, 0.375, 0.2257], ["As", 0.375, 0.125, 0.2257], ["As", 0.125, 0.875, 0.2257], ["As", 0.375, 0.625, 0.2257], ["As", 0.625, 0.375, 0.2257], ["As", 0.875, 0.125, 0.2257], ["As", 0.625, 0.875, 0.2257], ["As", 0.875, 0.625, 0.2257], ["Ga", 0.0, 0.25, 0.1806], ["Ga", 0.25, 0.0, 0.1806], ["Ga", 0.0, 0.75, 0.1806], ["Ga", 0.25, 0.5, 0.1806], ["Ga", 0.5, 0.25, 0.1806], ["Ga", 0.75, 0.0, 0.1806], ["Ga", 0.5, 0.75, 0.1806], ["Ga", 0.75, 0.5, 0.1806], ["As", 0.125, 0.125, 0.1354], ["As", 0.375, 0.375, 0.1354], ["As", 0.125, 0.625, 0.1354], ["As", 0.375, 0.875, 0.1354], ["As", 0.625, 0.125, 0.1354], ["As", 0.875, 0.375, 0.1354], ["As", 0.625, 0.625, 0.1354], ["As", 0.875, 0.875, 0.1354], ["Ga", 0.0012, 0.9976, 0.0905], ["Ga", 0.248, 0.2539, 0.0914], ["Ga", 0.0006, 0.4964, 0.091], ["Ga", 0.2564, 0.7492, 0.0904], ["Ga", 0.5054, 0.9969, 0.0891], ["Ga", 0.7587, 0.2432, 0.087], ["Ga", 0.5043, 0.4977, 0.0875], ["Ga", 0.7503, 0.7517, 0.0891], ["As", 0.1212, 0.3709, 0.0438], ["As", 0.3823, 0.1353, 0.0483], ["As", 0.1316, 0.8746, 0.0445], ["As", 0.3807, 0.6326, 0.0437], ["As", 0.6392, 0.37, 0.0397], ["As", 0.8884, 0.1132, 0.0402], ["As", 0.6321, 0.8787, 0.0399], ["As", 0.8825, 0.6237, 0.0473], ["Ga", 0.041, 0.2156, 0.9956], ["Ga", 0.2493, 0.0177, 0.0064], ["Ga", 0.9968, 0.759, 0.0015], ["Ga", 0.2563, 0.4932, 0.0037], ["Ga", 0.4741, 0.281, 0.9998], ["Ga", 0.7855, 0.9712, 0.9915], ["Ga", 0.5413, 0.7198, 0.9977], ["Ga", 0.7574, 0.5114, 0.9977], ["O", 0.9485, 0.2403, 0.9484], ["Ti", 0.5829, 0.1703, 0.5411], ["O", 0.8963, 0.4957, 0.6463], ["O", 0.0115, 0.4156, 0.7109], ["Mg", 0.6485, 0.1623, 0.7326], ["Mg", 0.8392, 0.6914, 0.941], ["O", 0.6184, 0.163, 0.4765], ["O", 0.8799, 0.2052, 0.61], ["O", 0.0262, 0.7021, 0.9465], ["Ti", 0.8312, 0.8891, 0.6411], ["O", 0.1501, 0.8897, 0.8203], ["Ti", 0.7497, 0.6837, 0.8328], ["O", 0.9461, 0.9992, 0.6492], ["O", 0.9126, 0.2249, 0.8679], ["O", 0.529, 0.9378, 0.8857], ["Mg", 0.7145, 0.1329, 0.6186], ["O", 0.8619, 0.5007, 0.9506], ["Mg", 0.3747, 0.431, 0.9315], ["Mg", 0.0498, 0.7249, 0.6768], ["Mg", 0.9096, 0.0885, 0.908], ["O", 0.5574, 0.445, 0.6597], ["Mg", 0.5241, 0.2848, 0.7981], ["O", 0.6852, 0.2277, 0.7906], ["O", 0.3554, 0.9777, 0.9623], ["Ti", 0.87, 0.5231, 0.7048], ["O", 0.3829, 0.925, 0.6527], ["Mg", 0.5668, 0.3048, 0.8979], ["O", 0.8801, 0.4263, 0.5682], ["O", 0.8196, 0.8908, 0.7018], ["O", 0.3048, 0.9252, 0.5686], ["Mg", 0.0899, 0.5571, 0.9161], ["Mg", 0.1461, 0.9248, 0.7611], ["Ti", 0.1415, 0.4587, 0.7447], ["O", 0.7414, 0.089, 0.5467], ["O", 0.2513, 0.0468, 0.7307], ["O", 0.1419, 0.2072, 0.8321], ["Mg", 0.2212, 0.201, 0.694], ["Mg", 0.6049, 0.6981, 0.5434], ["O", 0.9736, 0.9848, 0.7749], ["O", 0.7023, 0.7566, 0.7841], ["O", 0.38, 0.6454, 0.8181], ["O", 0.2407, 0.5876, 0.7383], ["O", 0.6604, 0.2913, 0.574], ["Ti", 0.0651, 0.1239, 0.5275], ["Mg", 0.7904, 0.744, 0.7314], ["Ti", 0.4701, 0.515, 0.8322], ["O", 0.5265, 0.0943, 0.5893], ["O", 0.1069, 0.2925, 0.6413], ["O", 0.621, 0.1878, 0.6667], ["Mg", 0.1, 0.8047, 0.9021], ["O", 0.7299, 0.3406, 0.9048], ["Ti", 0.0539, 0.4513, 0.6382], ["O", 0.6608, 0.6251, 0.9705], ["O", 0.3779, 0.2155, 0.6642], ["O", 0.2216, 0.4956, 0.9463], ["O", 0.5065, 0.7839, 0.5867], ["O", 0.5184, 0.0379, 0.721], ["O", 0.0771, 0.0769, 0.5805], ["Ti", 0.2202, 0.9367, 0.6766], ["Mg", 0.9094, 0.2744, 0.7289], ["O", 0.7783, 0.3395, 0.5003], ["Ti", 0.3774, 0.3971, 0.533], ["O", 0.6843, 0.5728, 0.5745], ["Ti", 0.02, 0.3128, 0.8344], ["Ti", 0.9573, 0.9133, 0.8296], ["O", 0.1184, 0.6537, 0.4627], ["Mg", 0.4831, 0.0682, 0.6563], ["O", 0.4295, 0.2427, 0.5324], ["O", 0.0966, 0.8198, 0.5372], ["O", 0.9949, 0.4374, 0.8792], ["O", 0.5421, 0.1777, 0.8569], ["Ti", 0.4574, 0.0518, 0.8455], ["O", 0.4967, 0.0144, 0.516], ["O", 0.2934, 0.689, 0.5734], ["Ti", 0.507, 0.3008, 0.6785], ["O", 0.3201, 0.8376, 0.7332], ["O", 0.9578, 0.0265, 0.5005], ["Mg", 0.5751, 0.4495, 0.5982], ["Mg", 0.6064, 0.5066, 0.7215], ["Mg", 0.7529, 0.3959, 0.7942], ["O", 0.8627, 0.8311, 0.98], ["Mg", 0.7073, 0.9221, 0.8913], ["O", 0.277, 0.8211, 0.895], ["O", 0.4996, 0.4796, 0.8931], ["O", 0.0846, 0.4551, 0.7995], ["O", 0.1386, 0.5669, 0.6612], ["Mg", 0.995, 0.5849, 0.8309], ["O", 0.1751, 0.8228, 0.6359], ["O", 0.3946, 0.1313, 0.7934], ["O", 0.1723, 0.1329, 0.9723], ["O", 0.4014, 0.423, 0.9932], ["O", 0.994, 0.2638, 0.5281], ["Ti", 0.3567, 0.6831, 0.7171], ["O", 0.9463, 0.652, 0.726], ["Mg", 0.7813, 0.509, 0.5224], ["Ti", 0.3695, 0.7966, 0.6165], ["O", 0.8746, 0.8326, 0.4764], ["O", 0.9178, 0.2864, 0.7911], ["O", 0.5875, 0.4619, 0.7962], ["O", 0.5909, 0.6526, 0.8462], ["Ti", 0.8344, 0.2856, 0.558], ["O", 0.9477, 0.5489, 0.5007], ["O", 0.3241, 0.0639, 0.8788], ["O", 0.4837, 0.4801, 0.5028], ["Mg", 0.3218, 0.1361, 0.9351], ["O", 0.2239, 0.3244, 0.7409], ["Mg", 0.5221, 0.7457, 0.7949], ["O", 0.3851, 0.3771, 0.8237], ["Ti", 0.2553, 0.8044, 0.5364], ["O", 0.3663, 0.6729, 0.6565], ["Mg", 0.1691, 0.0388, 0.8542], ["O", 0.77, 0.0221, 0.9368], ["O", 0.4622, 0.9176, 0.8022], ["O", 0.2118, 0.1317, 0.5016], ["O", 0.4826, 0.7501, 0.9427], ["O", 0.6906, 0.8481, 0.5306], ["O", 0.4445, 0.2561, 0.9404], ["O", 0.8944, 0.9004, 0.576], ["O", 0.8229, 0.5446, 0.8221], ["O", 0.8211, 0.9946, 0.8465], ["O", 0.0293, 0.9663, 0.8847], ["O", 0.6933, 0.9539, 0.6233], ["Mg", 0.0466, 0.4315, 0.5362], ["Ti", 0.8171, 0.9456, 0.5315], ["Mg", 0.247, 0.7387, 0.8385], ["Mg", 0.8157, 0.1528, 0.8174], ["O", 0.3249, 0.805, 0.4845], ["O", 0.917, 0.7627, 0.8285], ["Mg", 0.5817, 0.9333, 0.5721], ["O", 0.1773, 0.0674, 0.6503], ["O", 0.7325, 0.6143, 0.6917], ["O", 0.8151, 0.12, 0.7264], ["Ti", 0.0262, 0.1532, 0.6378], ["Mg", 0.2696, 0.5585, 0.6141], ["Ti", 0.9269, 0.0129, 0.7165], ["Mg", 0.3521, 0.0776, 0.5438], ["Ti", 0.4014, 0.9981, 0.7542], ["O", 0.747, 0.7464, 0.8925], ["O", 0.0812, 0.8837, 0.7068], ["Ti", 0.8784, 0.36, 0.9156], ["O", 0.5241, 0.3115, 0.7341], ["O", 0.234, 0.3819, 0.5041], ["O", 0.3981, 0.4546, 0.5854], ["Ti", 0.4053, 0.8779, 0.9197], ["O", 0.7789, 0.4119, 0.7319], ["O", 0.124, 0.4803, 0.5868], ["O", 0.6652, 0.6295, 0.4817], ["Mg", 0.5908, 0.6376, 0.9089], ["Mg", 0.2763, 0.2653, 0.7975], ["O", 0.018, 0.157, 0.6989], ["Mg", 0.7787, 0.6117, 0.6273], ["O", 0.1148, 0.6595, 0.8663], ["Mg", 0.0676, 0.9024, 0.5938], ["Mg", 0.0003, 0.7185, 0.5037], ["O", 0.8941, 0.7421, 0.6362], ["O", 0.4976, 0.6481, 0.7374]]}, "structure_after_r2scan": {"lattice_angstrom": [[11.336, 0.0, 0.0], [0.0, 11.336, 0.0], [0.0, 0.0, 31.391]], "sites_fractional": [["Ga", 0.9568, 0.9562, 0.4474], ["Ga", 0.2355, 0.2515, 0.4635], ["Ga", 0.0107, 0.5338, 0.4444], ["Ga", 0.2417, 0.7339, 0.4417], ["Ga", 0.5185, 0.0329, 0.4582], ["Ga", 0.7342, 0.2533, 0.4547], ["Ga", 0.5401, 0.5312, 0.4542], ["Ga", 0.7415, 0.7436, 0.4509], ["As", 0.1159, 0.3686, 0.4104], ["As", 0.3721, 0.1373, 0.4133], ["As", 0.122, 0.8802, 0.405], ["As", 0.3858, 0.6175, 0.4057], ["As", 0.6287, 0.3833, 0.4066], ["As", 0.8638, 0.1226, 0.4092], ["As", 0.6164, 0.8815, 0.4113], ["As", 0.8674, 0.6323, 0.4007], ["Ga", 0.9952, 0.2453, 0.3624], ["Ga", 0.2534, 0.0095, 0.3631], ["Ga", 0.0013, 0.7538, 0.3591], ["Ga", 0.2496, 0.4928, 0.3629], ["Ga", 0.4981, 0.2532, 0.3633], ["Ga", 0.7445, 0.9977, 0.362], ["Ga", 0.4998, 0.7524, 0.3617], ["Ga", 0.7498, 0.4991, 0.359], ["As", 0.125, 0.125, 0.316], ["As", 0.375, 0.375, 0.316], ["As", 0.125, 0.625, 0.316], ["As", 0.375, 0.875, 0.316], ["As", 0.625, 0.125, 0.316], ["As", 0.875, 0.375, 0.316], ["As", 0.625, 0.625, 0.316], ["As", 0.875, 0.875, 0.316], ["Ga", 0.0, 0.0, 0.2709], ["Ga", 0.25, 0.25, 0.2709], ["Ga", 0.0, 0.5, 0.2709], ["Ga", 0.25, 0.75, 0.2709], ["Ga", 0.5, 0.0, 0.2709], ["Ga", 0.75, 0.25, 0.2709], ["Ga", 0.5, 0.5, 0.2709], ["Ga", 0.75, 0.75, 0.2709], ["As", 0.125, 0.375, 0.2257], ["As", 0.375, 0.125, 0.2257], ["As", 0.125, 0.875, 0.2257], ["As", 0.375, 0.625, 0.2257], ["As", 0.625, 0.375, 0.2257], ["As", 0.875, 0.125, 0.2257], ["As", 0.625, 0.875, 0.2257], ["As", 0.875, 0.625, 0.2257], ["Ga", 0.0, 0.25, 0.1806], ["Ga", 0.25, 0.0, 0.1806], ["Ga", 0.0, 0.75, 0.1806], ["Ga", 0.25, 0.5, 0.1806], ["Ga", 0.5, 0.25, 0.1806], ["Ga", 0.75, 0.0, 0.1806], ["Ga", 0.5, 0.75, 0.1806], ["Ga", 0.75, 0.5, 0.1806], ["As", 0.125, 0.125, 0.1354], ["As", 0.375, 0.375, 0.1354], ["As", 0.125, 0.625, 0.1354], ["As", 0.375, 0.875, 0.1354], ["As", 0.625, 0.125, 0.1354], ["As", 0.875, 0.375, 0.1354], ["As", 0.625, 0.625, 0.1354], ["As", 0.875, 0.875, 0.1354], ["Ga", 0.001, 0.9965, 0.0903], ["Ga", 0.2489, 0.2519, 0.0912], ["Ga", 0.0021, 0.494, 0.091], ["Ga", 0.2561, 0.7485, 0.0906], ["Ga", 0.5058, 0.9951, 0.0894], ["Ga", 0.7588, 0.2419, 0.0871], ["Ga", 0.504, 0.4958, 0.0875], ["Ga", 0.7508, 0.7502, 0.0891], ["As", 0.1191, 0.3657, 0.0441], ["As", 0.3809, 0.13, 0.0486], ["As", 0.128, 0.8697, 0.045], ["As", 0.3792, 0.6299, 0.0442], ["As", 0.6356, 0.3659, 0.0402], ["As", 0.8839, 0.1094, 0.0406], ["As", 0.629, 0.8742, 0.0405], ["As", 0.879, 0.6179, 0.048], ["Ga", 0.0369, 0.2088, 0.9962], ["Ga", 0.2462, 0.0118, 0.0074], ["Ga", 0.9912, 0.7529, 0.0028], ["Ga", 0.2547, 0.4895, 0.005], ["Ga", 0.4696, 0.2758, 0.0002], ["Ga", 0.7796, 0.9655, 0.992], ["Ga", 0.538, 0.7145, 0.9982], ["Ga", 0.7545, 0.5043, 0.9977], ["O", 0.9411, 0.2313, 0.9501], ["Ti", 0.5763, 0.1669, 0.5398], ["O", 0.8769, 0.4883, 0.6483], ["O", 0.999, 0.4112, 0.7163], ["Mg", 0.6407, 0.1514, 0.7331], ["Mg", 0.8317, 0.6866, 0.9423], ["O", 0.6142, 0.1609, 0.4766], ["O", 0.8668, 0.1969, 0.6091], ["O", 0.0197, 0.6949, 0.9483], ["Ti", 0.8139, 0.8857, 0.6417], ["O", 0.14, 0.8758, 0.8211], ["Ti", 0.7387, 0.6735, 0.8334], ["O", 0.9304, 0.9952, 0.6499], ["O", 0.8972, 0.219, 0.8695], ["O", 0.5201, 0.9263, 0.8855], ["Mg", 0.7016, 0.129, 0.6167], ["O", 0.8588, 0.4937, 0.9514], ["Mg", 0.3669, 0.4213, 0.9328], ["Mg", 0.0295, 0.7182, 0.676], ["Mg", 0.8952, 0.0759, 0.9053], ["O", 0.5491, 0.4345, 0.6586], ["Mg", 0.5115, 0.2746, 0.7979], ["O", 0.6715, 0.2171, 0.7915], ["O", 0.3495, 0.9691, 0.963], ["Ti", 0.8596, 0.5154, 0.7065], ["O", 0.3696, 0.9173, 0.654], ["Mg", 0.5581, 0.2939, 0.8985], ["O", 0.8857, 0.4236, 0.571], ["O", 0.8047, 0.8873, 0.7029], ["O", 0.3016, 0.9217, 0.5695], ["Mg", 0.0792, 0.5463, 0.9181], ["Mg", 0.1389, 0.9054, 0.7609], ["Ti", 0.1313, 0.4425, 0.7476], ["O", 0.7262, 0.0749, 0.5472], ["O", 0.2411, 0.0329, 0.7316], ["O", 0.1295, 0.194, 0.8354], ["Mg", 0.2188, 0.1864, 0.6974], ["Mg", 0.5965, 0.6892, 0.5436], ["O", 0.9663, 0.9711, 0.7754], ["O", 0.6891, 0.7457, 0.7848], ["O", 0.3691, 0.6315, 0.8195], ["O", 0.2252, 0.5723, 0.735], ["O", 0.6555, 0.284, 0.5742], ["Ti", 0.0589, 0.1177, 0.5281], ["Mg", 0.7749, 0.7377, 0.7313], ["Ti", 0.4594, 0.5019, 0.8343], ["O", 0.5136, 0.0914, 0.5883], ["O", 0.0813, 0.296, 0.6383], ["O", 0.6156, 0.1769, 0.668], ["Mg", 0.0916, 0.7943, 0.903], ["O", 0.7174, 0.3282, 0.9122], ["Ti", 0.031, 0.452, 0.6283], ["O", 0.6573, 0.6199, 0.972], ["O", 0.3711, 0.2034, 0.666], ["O", 0.2149, 0.488, 0.948], ["O", 0.5025, 0.7799, 0.5877], ["O", 0.5099, 0.0259, 0.7222], ["O", 0.0676, 0.071, 0.5813], ["Ti", 0.2056, 0.9293, 0.6752], ["Mg", 0.8994, 0.2685, 0.7304], ["O", 0.7748, 0.3367, 0.5024], ["Ti", 0.3677, 0.3958, 0.5327], ["O", 0.6763, 0.5642, 0.5752], ["Ti", 0.0079, 0.3018, 0.8366], ["Ti", 0.9502, 0.9007, 0.8298], ["O", 0.1176, 0.6478, 0.4635], ["Mg", 0.4785, 0.0549, 0.6567], ["O", 0.4241, 0.2433, 0.5312], ["O", 0.0881, 0.819, 0.5371], ["O", 0.9857, 0.4266, 0.8808], ["O", 0.5302, 0.1666, 0.8582], ["Ti", 0.4478, 0.0407, 0.8457], ["O", 0.4902, 0.0122, 0.5151], ["O", 0.2864, 0.6877, 0.5734], ["Ti", 0.5006, 0.2906, 0.6782], ["O", 0.3035, 0.8222, 0.7347], ["O", 0.9487, 0.0223, 0.5017], ["Mg", 0.5661, 0.4389, 0.597], ["Mg", 0.5948, 0.495, 0.7214], ["Mg", 0.7422, 0.3838, 0.7954], ["O", 0.857, 0.8255, 0.9823], ["Mg", 0.698, 0.9122, 0.8908], ["O", 0.2688, 0.8093, 0.8961], ["O", 0.4923, 0.47, 0.8949], ["O", 0.0791, 0.4427, 0.8028], ["O", 0.1107, 0.5648, 0.655], ["Mg", 0.9846, 0.5718, 0.8328], ["O", 0.156, 0.8208, 0.6351], ["O", 0.3839, 0.1199, 0.7939], ["O", 0.1683, 0.1268, 0.974], ["O", 0.3996, 0.4192, 0.9946], ["O", 0.9889, 0.2579, 0.5285], ["Ti", 0.342, 0.6712, 0.7163], ["O", 0.9304, 0.6488, 0.7264], ["Mg", 0.7796, 0.5066, 0.5237], ["Ti", 0.3641, 0.7914, 0.6158], ["O", 0.8701, 0.8277, 0.4771], ["O", 0.9077, 0.2781, 0.7925], ["O", 0.5764, 0.4488, 0.7992], ["O", 0.5809, 0.6424, 0.8473], ["Ti", 0.833, 0.2847, 0.5593], ["O", 0.9432, 0.5441, 0.4999], ["O", 0.3153, 0.0503, 0.8796], ["O", 0.4736, 0.4848, 0.5041], ["Mg", 0.3147, 0.1268, 0.9351], ["O", 0.2124, 0.3065, 0.7439], ["Mg", 0.5097, 0.7312, 0.7951], ["O", 0.3742, 0.3629, 0.8269], ["Ti", 0.2475, 0.804, 0.5366], ["O", 0.3508, 0.6668, 0.6558], ["Mg", 0.1602, 0.0253, 0.8549], ["O", 0.7605, 0.0108, 0.9371], ["O", 0.4494, 0.9045, 0.8024], ["O", 0.2071, 0.1261, 0.5031], ["O", 0.4763, 0.7429, 0.9439], ["O", 0.6815, 0.8386, 0.5295], ["O", 0.4347, 0.2487, 0.9415], ["O", 0.8792, 0.8938, 0.5772], ["O", 0.8115, 0.5335, 0.8238], ["O", 0.8149, 0.9863, 0.847], ["O", 0.0205, 0.9543, 0.8855], ["O", 0.6756, 0.9508, 0.6245], ["Mg", 0.0511, 0.4233, 0.5298], ["Ti", 0.8078, 0.9372, 0.531], ["Mg", 0.2369, 0.7252, 0.8398], ["Mg", 0.809, 0.1336, 0.8097], ["O", 0.3205, 0.8024, 0.4857], ["O", 0.9061, 0.7515, 0.8296], ["Mg", 0.5741, 0.9308, 0.5698], ["O", 0.1651, 0.0666, 0.652], ["O", 0.7166, 0.6061, 0.6945], ["O", 0.8099, 0.1096, 0.7352], ["Ti", 0.0155, 0.1498, 0.6385], ["Mg", 0.2548, 0.5561, 0.6129], ["Ti", 0.9183, 0.0031, 0.7169], ["Mg", 0.3487, 0.0754, 0.5449], ["Ti", 0.3912, 0.986, 0.7548], ["O", 0.7377, 0.737, 0.8935], ["O", 0.0662, 0.8781, 0.7066], ["Ti", 0.8686, 0.3471, 0.9172], ["O", 0.5158, 0.3066, 0.7338], ["O", 0.2241, 0.3753, 0.5039], ["O", 0.3867, 0.4485, 0.5856], ["Ti", 0.3969, 0.8689, 0.92], ["O", 0.7668, 0.4024, 0.7331], ["O", 0.1195, 0.48, 0.5806], ["O", 0.6617, 0.6242, 0.4827], ["Mg", 0.5834, 0.629, 0.9099], ["Mg", 0.2638, 0.2524, 0.8009], ["O", 0.0026, 0.1527, 0.6988], ["Mg", 0.7574, 0.6044, 0.6308], ["O", 0.1036, 0.6483, 0.868], ["Mg", 0.0505, 0.8977, 0.5928], ["Mg", 0.9974, 0.7138, 0.5027], ["O", 0.8721, 0.7367, 0.6379], ["O", 0.4816, 0.6347, 0.7377]]}, "definitions": "The barrier for holes is the channel's valence edge less the insulator's, and that for electrons is the insulator's conduction edge less the channel's. By our own rule, the glass's valence edge passes over one filled level for every 20 anions, which in oxides usually puts it 0.2 to 0.7 eV under the highest, and with nitrogen can put it further. Its conduction edge passes over up to as many empty levels that are spread over fewer than ten atoms.", "run_times": ["r²SCAN and HSE06 on the channel's crystal in our DFT code (8 atoms): 46 s on 16 vCPUs (Intel Xeon).", "melt, quench and vibrations of the glass with PET-MAD, 6 runs (120 atoms): 4,976 to 8,808 s each on 4 vCPUs (AMD EPYC).", "r²SCAN relaxation of the glass in our DFT code, 6 runs (120 atoms): 245 to 860 s each on 16 vCPUs (AMD EPYC, Intel Xeon).", "levels of the glass in our DFT code, once with HSE06 and twice with dielectric-dependent PBE0, 6 runs (120 atoms): 356 to 1,437 s each on 16 vCPUs (AMD EPYC, Intel Xeon).", "melt and quench of the insulator on the channel with PET-MAD, 10 runs (244 atoms): 561 to 2,334 s each on 16 vCPUs (AMD EPYC, Intel Xeon).", "r²SCAN relaxation of the stack in our DFT code, 10 runs (244 atoms): 209 to 630 s each on 16 vCPUs (AMD EPYC, Intel Xeon)."]}